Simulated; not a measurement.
{"formula": "C16H10F10KNO", "space_group": "P-1", "property": "orbital make-up of the electronic states", "method": {"name": "r²SCAN+rVV10, with Löwdin's projections of the states", "program": "our DFT code", "known_error": "In our tests on 61 crystals, our DFT code and VASP agreed within 0.05 eV on a centre and 1 point on a share nine times in ten, but another choice of orbitals often changes a share by 10 to 60% of itself, and typically moves a centre by 0.1 eV, or by 0.3 for an early metal's d and 0.7 for a metal's p."}, "notes": ["Our DFT code projects the states on free atoms' orbitals, made orthogonal by Löwdin's method, and our own script averages over energy, so counts and shares are approximate.", "A shell's centre is the mean energy of the middle 80% of its filled states, over all its element's atoms, and its marks are the means around their 10% and 90% points. Its count includes its share of the bonds, so a formally empty shell has one too.", "Energies are from the valence-band top, and states are counted down to −12 eV, or −17 for K 3p. A shell may have gaps between its marks, so its centre is a mean and needn't be a level. Weight in a distant band can pull a mark far out, and the centre too.", "The shares of the highest filled and the lowest empty state are means over any states that are degenerate with them. Those within 0.3 eV can differ, since a flatter band nearby can outweigh that state.", "The remaining notes are on the crystal's structure and ground state.", "The gap in r²SCAN+rVV10 is typically 20 to 30% too narrow, by our tests."], "caution": "Some of these results are doubtful; see the notes after them.", "values": {"filled_shells": {"K 3p": {"electrons_per_atom": 6.0, "centre_eV": -13.3, "lower_mark_eV": -13.4, "upper_mark_eV": -13.1}, "C 2p": {"electrons_per_atom": 2.4, "centre_eV": -6.23, "lower_mark_eV": -10.3, "upper_mark_eV": -1.8}, "O 2p": {"electrons_per_atom": 4.5, "centre_eV": -4.59, "lower_mark_eV": -9.4, "upper_mark_eV": -1.6}, "N 2p": {"electrons_per_atom": 3.7, "centre_eV": -3.61, "lower_mark_eV": -8.6, "upper_mark_eV": 0.0}, "H 1s": {"electrons_per_atom": 0.7, "centre_eV": -5.89, "lower_mark_eV": -11.0, "upper_mark_eV": -3.1}, "F 2p": {"electrons_per_atom": 5.0, "centre_eV": -7.25, "lower_mark_eV": -10.0, "upper_mark_eV": -4.6}}, "shares_within_0.3_eV_of_the_valence_band_top_percent": {"C 2p": 53, "N 2p": 34, "F 2p": 10, "the rest": 3}, "shares_within_0.3_eV_of_the_conduction_band_bottom_percent": {"C 2p": 30, "F 2p": 13, "H 1s": 4, "the rest": 52}, "shares_of_the_highest_filled_state_percent": {"C 2p": 53, "N 2p": 34, "F 2p": 10, "the rest": 3}, "shares_of_the_lowest_empty_state_percent": {"C 2p": 29, "F 2p": 13, "H 1s": 4, "O 2p": 1, "the rest": 53}}, "structure": {"cell": {"a": 8.272, "b": 10.276, "c": 10.98, "alpha": 76.6, "beta": 70.51, "gamma": 75.33}, "sites": [["K", "2i", 0.1484, 0.1207, 0.4779], ["C", "2i", 0.0091, 0.8689, 0.9033], ["C", "2i", 0.04, 0.8904, 0.7694], ["C", "2i", 0.0616, 0.4421, 0.3293], ["C", "2i", 0.1144, 0.7633, 0.9622], ["C", "2i", 0.173, 0.8095, 0.684], ["C", "2i", 0.179, 0.3895, 0.2056], ["C", "2i", 0.247, 0.6802, 0.883], ["C", "2i", 0.2744, 0.7022, 0.7489], ["C", "2i", 0.3048, 0.7339, 0.3595], ["C", "2i", 0.3231, 0.7849, 0.4615], ["C", "2i", 0.3635, 0.2495, 0.6559], ["C", "2i", 0.3875, 0.3019, 0.7527], ["C", "2i", 0.3822, 0.1987, 0.1258], ["C", "2i", 0.4434, 0.6913, 0.2556], ["C", "2i", 0.4846, 0.0618, 0.1688], ["C", "2i", 0.4959, 0.7924, 0.4469], ["O", "2i", 0.2635, 0.2523, 0.2385], ["N", "2i", 0.1781, 0.8341, 0.5556], ["H", "2i", 0.043, 0.6156, 0.6206], ["H", "2i", 0.0026, 0.5485, 0.3053], ["H", "2i", 0.1037, 0.3924, 0.1388], ["H", "2i", 0.1368, 0.4374, 0.3961], ["H", "2i", 0.2788, 0.4516, 0.154], ["H", "2i", 0.3086, 0.1898, 0.0623], ["H", "2i", 0.3978, -0.0096, 0.2242], ["H", "2i", 0.4255, 0.9815, 0.9165], ["H", "2i", 0.4383, 0.9284, 0.7712], ["H", "2i", 0.4689, 0.2704, 0.07], ["F", "2i", 0.0676, 0.006, 0.2835], ["F", "2i", 0.0892, 0.7431, 0.0913], ["F", "2i", 0.1225, 0.0502, 0.0235], ["F", "2i", 0.144, 0.7231, 0.3638], ["F", "2i", 0.2029, 0.2353, 0.6634], ["F", "2i", 0.2516, 0.3455, 0.8508], ["F", "2i", 0.3492, 0.5764, 0.9366], ["F", "2i", 0.3997, 0.6121, 0.6804], ["F", "2i", 0.4147, 0.6411, 0.165], ["F", "2i", 0.4732, 0.1519, 0.4647]], "relaxed_in": "r²SCAN+rVV10", "starting_structure": "a measured one from the Crystallography Open Database"}, "ground_state": {"method": "r²SCAN+rVV10", "program": "our DFT code", "energy_above_hull_meV_per_atom": 416, "magnetic_order": "none"}, "notes_on_the_results": {"notes": ["What a shell has below the lowest energy that is counted, as in the 2s bands of N, O and F, is left out, so its count can be short. That limit may run through a band here, so the marks and centres of C 2p, H 1s and F 2p may depend on it.", "The highest energy at which K 3p holds most of the states is −13.20 eV, and the next band begins 0.45 eV above that.", "The rest of the states lies in shells that aren't named, such as most elements' outer s, or in no orbital, as between the atoms. At the conduction-band bottom it is so large that the named shells are a poor description. Most metals' empty p shells aren't projected on, so their neighbours' counts and shares take in part of that weight.", "The remaining notes are on the crystal's structure and ground state.", "Its volume ends 6% smaller than in the measured structure from which it began. The calculation leaves out thermal and zero-point expansion."]}, "run_times": {"this_property": ["Our DFT code, r²SCAN+rVV10 single point with density of states (78 atoms, 36 k-points, 288-point k-mesh for the density of states): 9.2 min on 16 vCPUs (AMD EPYC)."]}}